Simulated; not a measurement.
{"formula": "NpSb3S6", "space_group": "P2_1/m", "property": "Mössbauer parameters", "of": {"nucleus": "121Sb"}, "method": {"name": "r²SCAN+rVV10", "program": "dft", "known_error": "In our tests its isomer shifts missed 16 measured ones by 0.5 mm/s on average, and its quadrupole couplings missed 83 measured ones of various elements, three of them Sb's, by 10% in the median."}, "notes": ["The parameters are for atoms at rest. Velocities are for the γ ray of 37.13 keV. The coupling is eQVzz, for the ground level's tabulated quadrupole moment Q of −543 mb (Stone, IAEA, INDC(NDS)-0833, 2021). A site's number counts its element's sites in the structure's order.", "The hyperfine field rests on the calculated magnetic order, leaves out its orbital and dipolar parts, and isn't given as a value. At Sb in Pd₂MnSb it was 15% too large (Phys. Rev. C 13, OSTI 7362589).", "The isomer shift is against InSb, from the density at the nucleus by a straight line that is fitted to the measured shifts of 16 sites. In our tests that line put InSb itself at +0.47 mm/s, and not at zero. How well it ranks similar crystals hasn't been tested.", "Spin–orbit coupling is left out, which can move the gradients at and beside Np and Sb. In our tests it moved some heavy elements' by next to nothing, and Bi's in Bi₂Se₃ by over half.", "The gradients are those of the magnetic state, whose order, uneven filling of the orbitals or slight distortion can give a site a gradient or an asymmetry that the structure's symmetry forbids.", "The remaining notes are on the crystal's structure and ground state.", "A partly filled 5f shell has several states in r²SCAN, and a calculation can end in one that is up to 0.1 eV per atom above the lowest, with another gap and another ranking of the magnetic orders.", "The ground state's moments on neptunium are the spins alone, without the orbital moments that spin–orbit coupling brings. The real moments on neptunium, and their order, may be quite different, or they may vanish.", "r²SCAN puts the filled 5f levels of neptunium too high and the empty ones too low, so the real gap may be much wider than r²SCAN's.", "The ground state's band edges weren't searched for again with spin–orbit coupling, so its gap with that may be too wide. The ground state's two gaps alone don't show whether spin–orbit coupling has inverted the bands.", "With spin–orbit coupling a gap in r²SCAN+rVV10 is usually too narrow, unless the bands are inverted, so it needn't be nearer the real one than the gap without.", "r²SCAN+rVV10 can choose the wrong magnetic order, or give one to a crystal that really has none."], "caution": "The crystal's structure or ground state is in some doubt; see the notes after the results.", "structure": {"cell": {"a": 11.242, "b": 3.85, "c": 11.606, "beta": 98.85}, "sites": [["Np", "2e", 0.1831, 0.25, 0.0245], ["Sb", "2e", 0.3383, 0.25, 0.4112], ["Sb", "2e", 0.5766, 0.25, 0.1645], ["Sb", "2e", 0.9775, 0.25, 0.6994], ["S", "2e", 0.1197, 0.25, 0.4442], ["S", "2e", 0.2751, 0.25, 0.7927], ["S", "2e", 0.6242, 0.25, 0.4463], ["S", "2e", 0.6209, 0.25, 0.9638], ["S", "2e", 0.7913, 0.25, 0.7858], ["S", "2e", 0.9558, 0.25, 0.1167]], "relaxed_in": "r²SCAN+rVV10", "starting_structure": "a calculated one from the Alexandria database"}, "values": {"sites": {"Sb1": {"isomer_shift_mm_per_s": -5.83, "quadrupole_coupling_mm_per_s": 8.08, "Vzz_1e21_V_per_m2": -18.4, "asymmetry": 0.48, "Vzz_axis": "at 59° to its shortest bond (to S)", "contact_hyperfine_field_T": null}, "Sb2": {"isomer_shift_mm_per_s": -5.09, "quadrupole_coupling_mm_per_s": 11.3, "Vzz_1e21_V_per_m2": -25.8, "asymmetry": 0.24, "Vzz_axis": "at 35° to its shortest bond (to S)", "contact_hyperfine_field_T": null}, "Sb3": {"isomer_shift_mm_per_s": -6.5, "quadrupole_coupling_mm_per_s": 10.33, "Vzz_1e21_V_per_m2": -23.6, "asymmetry": 0.15, "Vzz_axis": "at 12° to its shortest bond (to S)", "contact_hyperfine_field_T": null}}, "mean_isomer_shift_mm_per_s": -5.81}, "ground_state": {"method": "r²SCAN+rVV10", "program": "dft", "energy_above_hull_meV_per_atom": 14, "magnetic_order": "antiferromagnetic", "kind_of_order_is_decided_in_this_method": false}, "notes_on_the_results": {"notes": ["At Sb1 the calculation gives a contact hyperfine field of size 3.3 T.", "At Sb2 the calculation gives a contact hyperfine field of size 3.6 T.", "At Sb3 the calculation gives a contact hyperfine field of size 0.6 T.", "By Löwdin's projections, Sb1's valence shell holds 1.86 s and 2.38 p electrons, of which the p orbital along the axis of Vzz holds 0.90 electrons, and the two across it 0.74 each on average; Sb2's valence shell holds 1.82 s and 2.42 p electrons, of which the p orbital along the axis of Vzz holds 0.95 electrons, and the two across it 0.73 each on average; Sb3's valence shell holds 1.87 s and 2.33 p electrons, of which the p orbital along the axis of Vzz holds 0.87 electrons, and the two across it 0.73 each on average. These counts move charge from anions to cations, so they compare only between sites with like neighbours, and to about 0.03 electron. In our tests such counts followed large changes of a gradient, but not always those of about 10%. In a few test crystals an s electron was worth about −19 mm/s of shift, and a p electron +1.", "The remaining notes are on the crystal's structure and ground state.", "The magnetic order is undecided, since the lowest states are too close to rank with confidence.", "The gap depends on the order: in r²SCAN+rVV10 and on the same k-points, another state, with a net moment of 4.0 μB per formula unit, has a gap that is 0.12 eV narrower."]}, "run_times": {"this_property": ["r²SCAN+rVV10 single point with electric field gradients (40 atoms, 48 k-points, spin-polarised): 4.7 min on 16 vCPUs (Intel Xeon).", "r²SCAN+rVV10 single point (40 atoms, 48 k-points, spin-polarised): 2.1 min on 16 vCPUs (AMD EPYC).", "Together these used 1.8 vCPU-hours."]}}